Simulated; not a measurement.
{"formula": "ScHf", "space_group": "P-6m2", "property": "electric field gradients and quadrupole couplings", "method": {"name": "r²SCAN", "program": "dft", "known_error": "In our tests on 74 crystals, none a known magnet or with a U, 83 quadrupole couplings lay typically 10% from the measured ones, but small ones can be far off, and in four salts with nearly degenerate d orbitals Fe's Mössbauer splittings were mostly 1.6 to 3 times too large."}, "notes": ["The gradients are for atoms at rest. Vzz is the tensor's principal value of largest size. A coupling is the size of eQVzz/h, for the isotope's tabulated quadrupole moment Q (Stone, IAEA, INDC(NDS)-0833, 2021).", "Spin–orbit coupling is left out, which can move the gradients at and beside Hf. In our tests it moved some heavy elements' by next to nothing, and Bi's in Bi₂Se₃ by over half.", "The gradients are those of the magnetic state, whose order, uneven filling of the orbitals or slight distortion can give a site a gradient or an asymmetry that the structure's symmetry forbids. Where it makes a site's atoms differ, the largest is given. An NQR line leaves out the hyperfine field of that order, which would split it."], "caution": "Some of these results are doubtful; see the notes after them.", "structure": {"cell": {"a": 3.24, "c": 5.101}, "sites": [["Sc", "1a", 0, 0, 0], ["Hf", "1d", "1/3", "2/3", 0.5]], "relaxed_in": "r²SCAN", "starting_structure": "a calculated one from the Materials Project"}, "values": {"sites": {"Sc": {"Vzz_1e21_V_per_m2": 0.15, "asymmetry": 0.0, "Vzz_axis": "along c", "isotope": "45Sc", "quadrupole_coupling_size_MHz": 0.799, "highest_NQR_line_MHz": 0.171}, "Hf": {"Vzz_1e21_V_per_m2": 20.4, "asymmetry": 0.0, "isotope": "177Hf", "quadrupole_coupling_size_MHz": 1659, "highest_NQR_line_MHz": 356}}}, "ground_state": {"method": "r²SCAN", "program": "dft", "energy_above_hull_meV_per_atom": 39, "magnetic_order": "ferromagnetic", "kind_of_order_is_decided_in_this_method": false}, "notes_on_the_results": {"notes": ["At Hf, a coarser mesh of k-points may change the gradient by up to a quarter, or by 0.04 × 10²¹ V/m² where it is small.", "The remaining notes are on the crystal's structure and ground state.", "The magnetic order is undecided, since the lowest states are too close to rank with confidence. DFT often gives a metal weak moments that the real one lacks, so this one's may not be real."]}, "run_times": {"this_property": ["r²SCAN single point with electric field gradients (2 atoms, 25,432 k-points, spin-polarised): 64 s on 16 vCPUs (AMD EPYC).", "r²SCAN single point with electric field gradients (2 atoms, 10,000 k-points, spin-polarised): 99 s on 4 vCPUs (Intel Xeon).", "Together these used 24 vCPU-minutes."]}}